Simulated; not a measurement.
{"material": "amorphous Zr₀.₆Dy₀.₄O₁.₅₄N₀.₁₇ on Ge", "family": "amorphous insulators on silicon, germanium and other cubic channels", "design": {"channel": "Ge", "host": "Zr", "guest": "Dy", "share": 0.4, "nitrogen": 0.1}, "what": "one cell of amorphous Zr₀.₆Dy₀.₄O₁.₅₄N₀.₁₇", "formula": "Dy14Zr21N6O54", "method": "Quenched from the melt with the learned potential PET-MAD, which also gave the vibrations, and relaxed with its cell in r²SCAN (our DFT code). The gap with vibrations is from one snapshot, so its difference from the gap at rest is noisy. A gap is at Γ. It passes over one filled level for every 20 anions, and up to as many empty ones that are spread over fewer than ten atoms. The optical permittivity is from r²SCAN in VASP.", "check_against_measurements": {"summary": "This method failed its check, against internal photoemission from one group on 12 channels and photoemission from seven groups on silicon. Between channels, a change in the insulator's conduction edge over the channel's valence edge was 0.68 eV off (root mean square), where 0.5 was allowed and predicting no change gives 0.70. A change of insulator was 0.69 eV off for electrons, against 0.64, and 0.87 for holes, against 0.92. Without silica, both were about twice as far off as predicting no change. Against internal photoemission, the conduction edges of insulators other than silica lay 0.5 eV too low on silicon, on average, and 0.5 eV too high on germanium. Barriers for holes were 0.7 eV too high on average, and Al₂O₃'s and HfO₂'s on silicon 0.9 to 2.3 eV too high. Nine of the alloy channels weren't compared, SiGe among them. The channel's gap, which the barrier for electrons subtracts, is unchecked, as are the density, the permittivity and the bonds.", "properties": {}}, "known_limit": "Where our DFT code holds a lanthanide's 4f shell in the core, it uses pslibrary's PAW files with an added f projector. That projector was set by agreement with VASP, so a repeat in VASP isn't wholly independent.", "caveats": ["The learned potential treated Dy as Y. DFT has Dy with its 4f shell in the core, so the edges leave out any 4f levels.", "By our own rule, a cell is partly crystallised if its cations' strongest Bragg peak is over half a perfect crystal's. Glassy ones have 0.15 to 0.4 of it, and some lie between.", "The hybrid's gaps of these glasses can miss those of real films by about 2 eV either way. Silica's is 9.9 eV against a measured 8.9 (Afanas'ev and Stesmans, 2000)."], "quench_ps": 14.1, "partly_crystallised": true, "density_g_cm3": 6.917, "optical_permittivity_zz": 4.931, "gap_ev": {"r2scan": 3.395, "hse06": 4.294, "dielectric_dependent_pbe0": 4.656, "dielectric_dependent_pbe0_with_vibrations": 4.506}, "cations": {"Dy": {"anions_around": 7.286, "median_bond_angstrom": 2.343}, "Zr": {"anions_around": 6.238, "median_bond_angstrom": 2.132}}, "largest_force_left_ev_angstrom": 0.066, "structure_from_learned_potential": {"lattice_angstrom": [[10.762, 0.0, 0.0], [0.0, 10.762, 0.0], [0.0, 0.0, 10.762]], "sites_fractional": [["O", 0.2981, 0.7547, 0.1706], ["Dy", 0.1863, 0.8958, 0.2813], ["O", 0.3279, 0.5087, 0.1072], ["N", 0.8524, 0.7046, 0.1373], ["Zr", 0.3808, 0.7142, 0.5103], ["O", 0.445, 0.8693, 0.3833], ["O", 0.8631, 0.6973, 0.4007], ["O", 0.5953, 0.4299, 0.037], ["O", 0.3332, 0.2374, 0.0511], ["O", 0.6773, 0.195, 0.476], ["O", 0.7543, 0.9202, 0.6702], ["N", 0.523, 0.7009, 0.0826], ["O", 0.7877, 0.9358, 0.9529], ["Zr", 0.3227, 0.0512, 0.9826], ["Dy", 0.5941, 0.6162, 0.7571], ["Zr", 0.9808, 0.026, 0.0119], ["O", 0.2582, 0.3812, 0.3335], ["Zr", 0.9518, 0.2033, 0.2466], ["O", 0.7158, 0.444, 0.8217], ["O", 0.9469, 0.4205, 0.9483], ["Zr", 0.4716, 0.8725, 0.1851], ["Zr", 0.0985, 0.0683, 0.5135], ["Zr", 0.3645, 0.1466, 0.6504], ["Zr", 0.7706, 0.3318, 0.9869], ["O", 0.0262, 0.9047, 0.4248], ["O", 0.8689, 0.0434, 0.1726], ["O", 0.0244, 0.3687, 0.2232], ["O", 0.9779, 0.0639, 0.6711], ["N", 0.9541, 0.1745, 0.4376], ["O", 0.5086, 0.3514, 0.2867], ["Zr", 0.7058, 0.7691, 0.0353], ["Dy", 0.6127, 0.0087, 0.8123], ["O", 0.6481, 0.7786, 0.8466], ["Zr", 0.5232, 0.5207, 0.1833], ["O", 0.8995, 0.1778, 0.9366], ["O", 0.234, 0.9965, 0.6464], ["Zr", 0.7242, 0.6024, 0.4884], ["Zr", 0.3421, 0.6788, 0.0016], ["O", 0.0646, 0.537, 0.6636], ["O", 0.68, 0.5399, 0.2835], ["O", 0.6002, 0.4524, 0.5186], ["O", 0.1774, 0.2349, 0.6065], ["Zr", 0.2372, 0.5414, 0.7522], ["Zr", 0.2291, 0.5643, 0.2871], ["N", 0.8009, 0.6346, 0.6623], ["O", 0.1519, 0.0618, 0.8897], ["Zr", 0.0121, 0.7158, 0.0346], ["Dy", 0.3459, 0.1947, 0.2626], ["Zr", 0.9057, 0.5165, 0.7764], ["O", 0.6674, 0.8803, 0.1873], ["O", 0.2741, 0.7435, 0.6734], ["Zr", 0.5517, 0.0273, 0.4427], ["O", 0.4104, 0.5581, 0.8521], ["Dy", 0.9045, 0.5353, 0.2586], ["Zr", 0.1741, 0.8732, 0.7773], ["O", 0.0943, 0.5833, 0.1422], ["Dy", 0.0247, 0.3749, 0.5037], ["O", 0.3212, 0.9983, 0.1631], ["Dy", 0.0372, 0.7063, 0.5139], ["Dy", 0.4129, 0.3942, 0.4786], ["O", 0.0865, 0.1544, 0.1164], ["O", 0.5133, 0.9758, 0.0169], ["Zr", 0.6922, 0.3397, 0.3498], ["O", 0.1675, 0.6496, 0.8983], ["Dy", 0.6738, 0.0828, 0.1139], ["O", 0.4617, 0.3138, 0.6913], ["Dy", 0.6971, 0.33, 0.6489], ["Dy", 0.4572, 0.329, 0.9078], ["Dy", 0.0468, 0.2233, 0.7863], ["O", 0.4168, 0.1225, 0.8352], ["N", 0.8303, 0.4349, 0.446], ["O", 0.3215, 0.5376, 0.5827], ["O", 0.8758, 0.6668, 0.9009], ["Dy", 0.1438, 0.3786, 0.0556], ["O", 0.7236, 0.1476, 0.7115], ["O", 0.7293, 0.9639, 0.4286], ["Zr", 0.8555, 0.8164, 0.7778], ["O", 0.637, 0.2023, 0.9467], ["N", 0.7774, 0.2843, 0.181], ["O", 0.5567, 0.6915, 0.5693], ["O", 0.3044, 0.8593, 0.9209], ["Dy", 0.8574, 0.8676, 0.2875], ["O", 0.2159, 0.7297, 0.4061], ["O", 0.2038, 0.3767, 0.8491], ["O", 0.0417, 0.8735, 0.1429], ["O", 0.5291, 0.0783, 0.2601], ["O", 0.5005, 0.0125, 0.6267], ["O", 0.0152, 0.8676, 0.9031], ["O", 0.4128, 0.588, 0.3542], ["Zr", 0.8149, 0.0713, 0.5685], ["O", 0.0198, 0.8051, 0.6849], ["O", 0.2078, 0.0807, 0.3648], ["O", 0.9125, 0.3427, 0.6858], ["O", 0.4172, 0.1795, 0.469], ["O", 0.069, 0.543, 0.3931]]}, "structure_after_r2scan": {"lattice_angstrom": [[10.58, 0.058, 0.038], [0.058, 10.83, 0.02], [0.038, 0.02, 10.766]], "sites_fractional": [["O", 0.2944, 0.7561, 0.1699], ["Dy", 0.1849, 0.8958, 0.2856], ["O", 0.3306, 0.5091, 0.1146], ["N", 0.8529, 0.7027, 0.1363], ["Zr", 0.3808, 0.7171, 0.511], ["O", 0.4302, 0.8768, 0.3817], ["O", 0.8624, 0.6958, 0.3951], ["O", 0.598, 0.4276, 0.0376], ["O", 0.3355, 0.2411, 0.0545], ["O", 0.6635, 0.1993, 0.477], ["O", 0.7534, 0.9245, 0.6785], ["N", 0.5238, 0.6989, 0.0876], ["O", 0.7796, 0.9384, 0.9604], ["Zr", 0.3128, 0.0554, 0.9873], ["Dy", 0.5911, 0.6098, 0.746], ["Zr", 0.9742, 0.0232, 0.0045], ["O", 0.2625, 0.3848, 0.3494], ["Zr", 0.9819, 0.1889, 0.2494], ["O", 0.722, 0.4457, 0.8163], ["O", 0.9575, 0.4053, 0.9416], ["Zr", 0.4683, 0.8743, 0.1842], ["Zr", 0.0917, 0.0716, 0.5142], ["Zr", 0.3583, 0.1466, 0.6538], ["Zr", 0.7726, 0.3271, 0.9844], ["O", 0.0224, 0.906, 0.4273], ["O", 0.875, 0.0452, 0.1743], ["O", 0.0356, 0.3601, 0.2307], ["O", 0.9753, 0.0685, 0.668], ["N", 0.9382, 0.1786, 0.4409], ["O", 0.5157, 0.3495, 0.2943], ["Zr", 0.7041, 0.7662, 0.0331], ["Dy", 0.6127, 0.016, 0.8155], ["O", 0.6536, 0.7678, 0.8458], ["Zr", 0.5259, 0.518, 0.1844], ["O", 0.8896, 0.1696, 0.9264], ["O", 0.2327, 0.9904, 0.631], ["Zr", 0.7205, 0.6054, 0.4843], ["Zr", 0.3437, 0.6796, 0.0017], ["O", 0.0712, 0.5379, 0.664], ["O", 0.6827, 0.535, 0.2889], ["O", 0.5947, 0.4788, 0.5653], ["O", 0.1712, 0.2313, 0.606], ["Zr", 0.2441, 0.5388, 0.7526], ["Zr", 0.232, 0.563, 0.2926], ["N", 0.8124, 0.6404, 0.6575], ["O", 0.1531, 0.0554, 0.8736], ["Zr", 0.0174, 0.7166, 0.0369], ["Dy", 0.3444, 0.2006, 0.2642], ["Zr", 0.9101, 0.5181, 0.7775], ["O", 0.6655, 0.8796, 0.1878], ["O", 0.2877, 0.7429, 0.6824], ["Zr", 0.544, 0.0278, 0.4431], ["O", 0.416, 0.5549, 0.8558], ["Dy", 0.9074, 0.5327, 0.2573], ["Zr", 0.1768, 0.8759, 0.7738], ["O", 0.0924, 0.5786, 0.1453], ["Dy", 0.0305, 0.3732, 0.5004], ["O", 0.3154, 0.0031, 0.1685], ["Dy", 0.0295, 0.7042, 0.5156], ["Dy", 0.4239, 0.3922, 0.4871], ["O", 0.0934, 0.156, 0.0862], ["O", 0.5073, 0.9773, 0.0197], ["Zr", 0.7057, 0.3274, 0.3402], ["O", 0.1695, 0.6382, 0.9049], ["Dy", 0.6746, 0.0803, 0.1124], ["O", 0.4447, 0.3115, 0.6883], ["Dy", 0.7183, 0.3361, 0.6379], ["Dy", 0.4556, 0.3265, 0.9053], ["Dy", 0.0471, 0.2269, 0.791], ["O", 0.412, 0.1221, 0.8386], ["N", 0.8233, 0.4315, 0.4524], ["O", 0.3257, 0.5408, 0.5818], ["O", 0.8847, 0.6616, 0.9016], ["Dy", 0.1468, 0.3831, 0.0513], ["O", 0.7185, 0.1541, 0.7105], ["O", 0.7247, 0.9643, 0.4295], ["Zr", 0.8538, 0.8078, 0.7735], ["O", 0.6324, 0.2008, 0.9483], ["N", 0.7923, 0.282, 0.1746], ["O", 0.5617, 0.7109, 0.5622], ["O", 0.3004, 0.8579, 0.9265], ["Dy", 0.8551, 0.8672, 0.2855], ["O", 0.2123, 0.7278, 0.4084], ["O", 0.2145, 0.372, 0.8476], ["O", 0.0424, 0.8724, 0.1454], ["O", 0.5281, 0.0812, 0.2596], ["O", 0.5014, 0.0168, 0.6288], ["O", 0.0131, 0.865, 0.902], ["O", 0.4189, 0.589, 0.3555], ["Zr", 0.8075, 0.071, 0.5689], ["O", 0.0247, 0.8083, 0.6831], ["O", 0.1631, 0.105, 0.336], ["O", 0.923, 0.3472, 0.6828], ["O", 0.4007, 0.1727, 0.4669], ["O", 0.0658, 0.5428, 0.3936]]}, "run_times": ["r²SCAN and HSE06 on the channel's crystal in our DFT code (8 atoms): 44 s on 16 vCPUs (Intel Xeon).", "melt, quench and vibrations of the glass with PET-MAD, 6 runs (95 atoms): 856 to 985 s each on 4 vCPUs (Intel Xeon).", "r²SCAN relaxation of the glass in our DFT code, 6 runs (95 atoms): 174 to 399 s each on 16 vCPUs (AMD EPYC, Intel Xeon).", "levels of the glass in our DFT code, once with HSE06 and twice with dielectric-dependent PBE0, 6 runs (95 atoms): 285 to 389 s each on 16 vCPUs (AMD EPYC, Intel Xeon).", "melt and quench of the insulator on the channel with PET-MAD, 10 runs (225 atoms): 520 to 1,247 s each on 16 vCPUs (AMD EPYC, Intel Xeon).", "r²SCAN relaxation of the stack in our DFT code, 10 runs (225 atoms): 283 to 446 s each on 16 vCPUs (AMD EPYC)."]}